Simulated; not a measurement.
{"formula": "Pt2Te3", "space_group": "R-3m", "property": "phonon-limited electrical resistivity", "method": {"name": "Harmonic phonons and their coupling to the electrons by linear response in r²SCAN, without spin–orbit coupling, and then the Boltzmann equation, whose result our own script scales to the converged plasma energy", "program": "dft", "known_error": "In our tests it gave 0.35 to 1.6 times the measured resistivities of 37 compounds, and typically 0.85 times."}, "notes": ["The mesh of phonons stands for a supercell 16 Å wide. The electrons' smearing of 0.4 eV, with which the phonons were calculated, can hide a weak charge-density wave. For the sums over the Fermi surface, the phonons and their coupling were interpolated onto a much denser mesh.", "The resistivity that is given without an axis is the inverse of the conductivity's mean over directions, the mean free path is a mean too, and the plasma energy a root mean square.", "The wire is a square one along the best of three directions at right angles, whose walls scatter every electron diffusely. Wires in other directions may differ: in our two tests on cubic metals, they gave up to 7% more in NiAl, and about twice as much in ReO₃.", "Spin–orbit coupling is left out, which may matter with Pt.", "In our tests on 20 superconductors, λ in r²SCAN was typically 1.5 times the value inferred from experiment."], "structure": {"cell": {"a": 4.012, "c": 51.682}, "sites": [["Pt", "6c", 0, 0, 0.0514], ["Pt", "6c", 0, 0, 0.1526], ["Te", "6c", 0, 0, 0.255], ["Te", "6c", 0, 0, 0.3585], ["Te", "6c", 0, 0, 0.4626]], "relaxed_in": "r²SCAN+rVV10", "starting_structure": "a calculated one from the Materials Project"}, "values": {"resistivity_300K_microohm_cm": 27, "resistivity_by_axis_300K_microohm_cm": {"a": 20, "c": 75}, "resistivity_rise_300K_percent_per_K": 0.35, "resistivity_77K_microohm_cm": 5.2, "resistivity_of_8nm_wire_along_best_of_three_axes_300K_microohm_cm": 44, "current_weighted_mean_free_path_300K_nm": 12, "drude_lifetime_300K_fs": 18, "electronic_thermal_conductivity_by_wiedemann_franz_300K_W_per_m_K": 27, "plasma_energy_eV": 3.2, "plasma_energy_by_axis_eV": {"a": 3.7, "c": 2.0}, "root_mean_square_fermi_speed_1e6_m_per_s": 0.6, "states_of_both_spins_at_fermi_level_per_eV_per_atom": 0.27, "electron_phonon_coupling_lambda": 0.26, "transport_electron_phonon_coupling": 0.24, "phonon_energy_below_which_half_of_the_transport_coupling_lies_meV": 12, "phonon_energy_below_which_half_of_the_resistivity_at_77K_lies_meV": 9.6}, "ground_state": {"method": "r²SCAN+rVV10", "program": "dft", "energy_above_hull_meV_per_atom": 0, "magnetic_order": "none"}, "notes_on_the_results": {"notes": ["The values aren't for the structure given, but for the one to which it relaxes again in r²SCAN without dispersion forces, where its volume is 3.4% larger and its cell's proportions change by 3%.", "In μΩ cm, the resistivity is 1207 times the transport coupling, λ_tr, over the square of the plasma energy in eV, times 0.98 for how fully 300 K excites the phonons, and times 0.97 for the rest: the current favours the states that scatter least, and the bands change within kT of the Fermi level. The rise with temperature and the value at 77 K are by Ziman's formula, which at 77 K lay 10 to 80% above the full Boltzmann equation in our tests.", "The mean free path isn't scaled to the converged plasma energy, and its convergence with the mesh for the Fermi surface wasn't checked. With an eighth of the points on the mesh for the Fermi surface, the resistivity comes out 1% higher, and the wire's differs by under 1%. The full mesh's density of states is within 3% of the converged one. The phonons' own mesh wasn't refined. At q = (0, 0, 1.5) and q = (0.5, 0, 0.5) in the reciprocal axes of the cell that is given, where a distortion would double the primitive cell, the phonons are merely interpolated, so an instability there could be missed.", "The remaining notes are on the crystal's structure and ground state.", "The crystal's relaxation began in space group C2/m with 10 atoms in the primitive cell, and ended within 0.03 Å of the higher symmetry of space group R-3m."]}, "run_times": {"this_property": ["r²SCAN single point (10 atoms, 49 k-points): 6 s on 4 vCPUs (Intel Xeon).", "r²SCAN relaxation, 2 runs (10 atoms): 11 s (196 k-points, 6 steps) and 17 s (400 k-points, 4 steps) on 16 vCPUs (Intel Xeon).", "r²SCAN DFPT electron–phonon coupling with its ground state, Boltzmann resistivity and Eliashberg equations (10 atoms, 128 k-points, 16-point q-mesh, 3,456-point fine k- and q-mesh): 22 min on 60 vCPUs (Intel Xeon).", "Together these used 23 vCPU-hours."]}}